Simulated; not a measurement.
{"formula": "TaRh5Zn4", "space_group": "P4/mmm", "property": "optical response and colour of a metal", "method": {"name": "r²SCAN", "program": "dft", "known_error": "In our tests on 21 metals, its reflectance near 633 nm missed the measured one by 4 percentage points in the median, but by 19 to 28 in copper, TiN and AuAl₂, and in an earlier test by 38 in VN."}, "notes": ["The spectrum is that of independent particles, without local fields or spin–orbit coupling. The free electrons' damping isn't calculated, but taken as 0.1 eV. The transitions between bands are smeared by 0.1 eV, and their lifetimes, which would smooth peaks and dips, are left out.", "A reflectance is a flat surface's at normal incidence, and the colour is that of its mirror reflection in daylight. They and ε are means over polarisations. The film is free-standing and has that mean ε, and the sunlight is AM1.5G. The sphere is far smaller than the wavelength, and a value for a range is a mean over photon energy.", "The lowest plasmon is taken as the first energy at which ε₁ rises through zero with an ε₂ under 2, or under 5 if that zero is sharp. The strongest peak of energy loss can lie far higher. Over 8 eV ε₁ often grazes zero, so the plasmon can be many eV wide, and another zero could have counted. Its energy hasn't been tested against measurement."], "structure": {"cell": {"a": 3.084, "c": 14.643}, "sites": [["Ta", "1a", 0, 0, 0], ["Rh", "1d", 0.5, 0.5, 0.5], ["Rh", "2h", 0.5, 0.5, 0.1026], ["Rh", "2h", 0.5, 0.5, 0.3022], ["Zn", "2g", 0, 0, 0.2104], ["Zn", "2g", 0, 0, 0.4027]], "relaxed_in": "r²SCAN", "starting_structure": "a calculated one from the Alexandria database"}, "values": {"unscreened_plasma_energy_of_free_electrons_eV": 4.12, "least_unscreened_plasma_energy_over_polarisations_eV": 3.41, "polarisation_of_plasmon_and_onset": "across c", "lowest_plasmon_eV": 13.23, "interband_onset_eV": null, "reflectance_percent": {"450 nm": 49, "550 nm": 51, "633 nm": 52, "650 nm": 53}, "permittivity_at_633_nm": {"ε1": 0.66, "ε2": 19}, "interband_ε2": {"0.5 eV": 75, "0.75 eV": 49, "1 eV": 33, "1.25 eV": 24, "1.5 eV": 21, "2 eV": 19, "3 eV": 14, "5 eV": 9.9}, "colour_CIELAB": {"L*": 77, "a*": -1, "b*": 3, "C*": 3}, "sunlight_absorbed_by_an_opaque_piece_percent": 42, "daylight_through_a_10_nm_film_percent": 25, "width_of_hyperbolic_range_eV": 0.0, "absorption_of_a_small_sphere_in_water_um2_per_um3": {"400 to 700 nm": 15, "700 to 1350 nm": 5.9}, "mean_interband_ε2_from_800_to_2500_nm": 36}, "ground_state": {"method": "r²SCAN", "program": "dft", "energy_above_hull_meV_per_atom": 94, "magnetic_order": "none"}, "notes_on_the_results": {"notes": ["The free electrons' plasma energy is 4.12 eV (4.4 across c and 3.4 along c). The plasmon is given for light polarised across c, where the crystal conducts best. That polarisation's ε₁ first rises through zero at 1.54 eV, but with an ε₂ of 22 that is too damped to count as a plasmon. The lowest zero that is sharp, or has little loss, is the plasmon at 13.23 eV.", "For light polarised across c, the ε₂ of the transitions between bands is already over 1 at 0.3 eV, the lowest energy that is looked at, so no onset is given. A clear window, in which it stays under 1 just above the plasmon, is looked for only where the plasmon lies under 5 eV.", "At 633 nm, depending on the polarisation, it reflects 53% across c and 51% along c, a contrast of 2 points.", "The absorption of a small sphere of it in water has no strong, clear peak between 0.5 and 5 eV, but rises to 49 μm² per μm³ by 5 eV. The sphere's plasmon needs ε₁ near −3.5 and a small ε₂.", "From 3.77 eV to 4.41 eV, ε₁ is negative for one polarisation and positive for another, and that is the widest of several such stretches. But to count as hyperbolic it has to be larger in size than ε₂ in both, and no such range is 0.05 eV wide. Within that stretch it comes nearest at 4.00 eV, where ε is −1.6 + 11i across c and 1.8 + 9.2i along c."]}, "run_times": {"this_property": ["r²SCAN single point with independent-particle optics (10 atoms, 392 k-points, 149 bands, k·p interpolation between the k-points): 81 s on 4 vCPUs (Intel Xeon)."]}}